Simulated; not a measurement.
{"step": "CH3CH* → CH2CH* + H*", "face": "CoSi₂(110)", "about": "Part of a network of reactions for the thermal atomic layer deposition of CoSi2 on itself. The slab was cut from the crystal at rev-vdW-DF2's lattice (a = 5.349 Å), and is 7.6 Å thick, with its lowest 60% of atoms held and Co and Si outermost. In rev-vdW-DF2 its surface energy is 16% above that of the lowest face that was tried, (111), at chemical potentials midway between those of the film's equilibria with its two neighbouring solids. In rev-vdW-DF2's tests of this slab with Cl, CO and an adatom, a finer k-mesh than the energies' moved an energy of adsorption by up to 0.03 eV (1.8%), a wider cell (where the site was the same) by 0.02 eV (1.3%), and more held layers by 0.03 eV (1.8%), where the percentages are of those energies' mean size.", "method": "Plane-wave PAW DFT in our DFT code. rev-vdW-DF2 made the structures and vibrations, from starts that learned potentials proposed, and r²SCAN+rVV10, optB88-vdW and RPBE are single points on those structures. optB88-vdW is close kin to rev-vdW-DF2, so their agreement shows little, and RPBE has no dispersion, so it binds large fragments too weakly. A star marks what is adsorbed. Each fragment is alone in its cell on a clean face, where a film that grows is crowded and rough. Energies are electronic, with no zero-point energy unless they say so. The slab is Co30Si60, with its lowest 54 atoms held, in a cell of 1.21 nm² by 25 Å, with a dipole correction. Its k-mesh is 2×2 shifted for structures and 3×3 shifted for energies, which are extrapolated from a Gaussian smearing of 0.2 eV. Each energy had a search for lower electronic states. rev-vdW-DF2's also tested for a magnet, and the other methods have spin only where it found one. Wavenumbers are with the slab held still, so by the reduced mass the stretch of a bond to one of its atoms is too low, by up to about half where that atom is much the lighter. Reactants and products are each at their lowest found, and apart, from runs that aren't among those timed here. Atoms count as bonded within 1.22 times the sum of their covalent radii plus 0.1 Å, and hollows of different stacking aren't told apart.", "search": "The learned potential PET-MAD began 18 scans and 40 guesses with the bonds half made, and refined the lowest, which it also tried at 24 other places. Another learned potential climbed from 32 copies of the lowest tops. DFT tried 1 of the lowest paths, and a lower one may exist. Moves between sites and conformers are taken to be faster than the step. One calculator jumped between all these structures, which is the likely cause of any warning on its trajectory's energy.", "known_errors": ["Against 15 barriers of small molecules on Ru, Rh, Ir and NiAl, derived from measurements (three are those of functionals that match molecular beams, one of them RPBE), the mean absolute error was 0.41 eV (46% of the mean size) in rev-vdW-DF2, 0.50 (55%) in r²SCAN+rVV10, 0.35 (39%) in optB88-vdW and 0.16 (18%) in RPBE. On average rev-vdW-DF2 put the 7 from the gas 0.56 eV (77%) too low, the 5 splittings on the surface 0.29 eV (31%) too low and the 3 recombinations 0.28 eV (22%) too high. In rev-vdW-DF2, 29 differences between them of over 0.2 eV (0.87 on average) were 58% off, and 86% had the right sign. So rev-vdW-DF2 missed our pass mark (0.2 eV and 25%, with differences under 50% off and 85% right in sign). RPBE met it. Trends between faces are barely tested. No measured case had a halogen, a precursor or a large ligand, or was on Mo or a silicide.", "A random 162 steps were searched again on PET-MAD alone, about three times as hard and from another seed. In rev-vdW-DF2 its top was over 0.1 eV lower (about 14% of a typical barrier) in 24, and that much higher in 11. Only 10 of the lower ones were converged saddles that lead to the products, and those were at most 0.5 eV lower.", "As a test of the program alone, VASP made r²SCAN+rVV10 single points on the same structures for 1099 steps of smaller fragments without spin. Its barriers differed from our DFT code's by a mean 0.004 eV (0.6% of their mean size), and by at most 0.03."], "outcome": "The top is a saddle that was converged on DFT's forces, with a negative curvature along its mode. DFT relaxations from its two sides gave the structures before and after it. Those could stop at 0.05 eV/Å, so either may be a shelf and no true minimum.", "top_above_the_reactants_eV": {"rev-vdW-DF2": 0.51, "r²SCAN+rVV10": 0.44, "optB88-vdW": 0.6, "RPBE": 0.63, "range": "0.19 eV, 35% of their mean size (0.16 eV without RPBE)"}, "reaction_energy_eV": {"rev-vdW-DF2": 0.25, "r²SCAN+rVV10": 0.15, "optB88-vdW": 0.31, "RPBE": 0.36, "range": "0.21 eV, 79% of their mean size (0.16 eV without RPBE)", "signs": "agree"}, "rates": {"about": "By transition-state theory, at kT/h over the highest in free energy of the top and the two sides, with no tunnelling, diffusion or count of equivalent paths. Where two fragments meet, a constant is per site, and is to be multiplied by both coverages. The adsorbate's atoms vibrate harmonically on a rigid slab, with imaginary modes and those under 50 cm⁻¹ raised to that, which understates the entropy of what is loosely bound.", "°C": [200, 300, 400], "forward": {"rev-vdW-DF2_zero_point_change_to_the_top_eV": -0.12, "rev-vdW-DF2_prefactor_over_the_top_at_300_°C_per_s": "2.5e+12", "log10_rate_constant_per_s": {"rev-vdW-DF2": [8.2, 9.0, 9.5], "r²SCAN+rVV10": [9.0, 9.6, 10.0], "optB88-vdW": [7.2, 8.2, 8.8], "RPBE": [7.0, 7.9, 8.6], "range": [2.0, 1.7, 1.4], "range_without_RPBE": [1.8, 1.4, 1.2]}}, "backward": {"rev-vdW-DF2_zero_point_change_to_the_top_eV": -0.01, "rev-vdW-DF2_prefactor_over_the_top_at_300_°C_per_s": "7.2e+12", "log10_rate_constant_per_s": {"rev-vdW-DF2": [10.1, 10.7, 11.0], "r²SCAN+rVV10": [9.8, 10.4, 10.8], "optB88-vdW": [9.8, 10.3, 10.7], "RPBE": [10.1, 10.6, 11.0], "range": [0.3, 0.4, 0.3], "range_without_RPBE": [0.3, 0.4, 0.3]}}}, "in_rev-vdW-DF2": {"apart": {"CH3CH*": "C to 2 Si", "CH2CH*": "C to 1 Co and 1 Si; C to 1 Co", "H*": "H to 1 Co and 1 Si"}, "along_the_path": {"before": {"eV_against_the_top_on_the_structures_mesh": -0.23, "parting_C3–H5_Å": 1.17, "bonded": "C to 1 Co and 1 Si; C to 1 Co; H to 1 Co"}, "top": {"eV_against_the_top_on_the_structures_mesh": 0.0, "parting_C3–H5_Å": 1.62, "bonded": "C to 1 Co and 1 Si; C to 1 Co; H to 1 Co"}, "after": {"eV_against_the_top_on_the_structures_mesh": -0.2, "parting_C3–H5_Å": 2.34, "bonded": "C to 1 Co and 1 Si; C to 1 Co; H to 1 Co and 1 Si"}}, "at_the_top": {"bonds_to_the_slab_Å": {"C1–Si(s)": [1.86], "C1–Co(s)": [2.04], "C3–Co(s)": [2.11], "H5–Co(s)": [1.54]}, "own_bonds_Å": {"C1–H2": 1.1, "C1–C3": 1.43, "C3–H4": 1.09, "C3–H6": 1.1}, "bader_charge_e": -0.87, "bader_charges_e": {"C1": -0.84, "H2": 0.04, "C3": -0.09, "H4": 0.05, "H5": -0.08, "H6": 0.05}, "work_function_eV": {"clean": 5.09, "with_it": 4.71}, "d_band_centre_of_the_bonded_atoms_when_clean_eV": -1.17, "largest_move_of_a_slab_atom_Å": 0.24, "wavenumbers_cm-1": "804i 152 252 339 453 494 572 828 906 997 1066 1169 1244 1430 1817 2988 2991 3063", "structure_Å": "C1 0.00 0.00 1.41; H2 -1.06 0.24 1.57; C3 0.97 0.68 2.22; H4 1.88 0.15 2.52; H5 1.75 1.85 1.44; H6 0.59 1.37 2.98; Co(s) 1.06 1.25 0.19; Si(s) 0.48 -1.17 0.06"}}, "run_times": ["a search for a fragment's poses with the learned potential PET-MAD (96 atoms): 244 s on 16 vCPUs (AMD EPYC).", "a search for a step's saddles with the learned potential PET-MAD (96 atoms): 708 s on 16 vCPUs (AMD EPYC).", "rev-vdW-DF2 search for a saddle and its ends in our DFT code, with the learned potential PET-MAD choosing the steps (96 atoms): 307 s on 16 vCPUs (AMD EPYC).", "rev-vdW-DF2 relaxation of a slab in our DFT code (90 atoms): 25 s on 16 vCPUs (AMD EPYC).", "rev-vdW-DF2 single point on a slab in our DFT code, with a search for lower electronic states, 3 runs (90 to 96 atoms): 59 to 561 s each on 16 vCPUs (AMD EPYC, Intel Xeon).", "r²SCAN+rVV10 single point on a slab in our DFT code, with a search for lower electronic states, 2 runs (90 to 96 atoms): 132 to 163 s each on 16 vCPUs (AMD EPYC).", "optB88-vdW single point on a slab in our DFT code, with a search for lower electronic states, 2 runs (90 to 96 atoms): 154 to 159 s each on 16 vCPUs (Intel Xeon).", "RPBE single point on a slab in our DFT code, with a search for lower electronic states, 2 runs (90 to 96 atoms): 38 to 110 s each on 16 vCPUs (AMD EPYC, Intel Xeon).", "searches for saddles and their ends with a learned potential, and not DFT (96 atoms): 25 s on one shared H100.", "rev-vdW-DF2 force constants of an adsorbate by finite differences in our DFT code (96 atoms): 574 s on 16 vCPUs (AMD EPYC)."]}